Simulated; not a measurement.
{"formula": "LiSiBO4", "space_group": "I-4", "property": "electronic permittivity and Born charges", "method": {"name": "HSE06 perturbation theory, with the ions held, on the structure from r²SCAN", "program": "dft", "known_error": "In our tests of HSE06 on 19 crystals without moments, the electronic permittivity was typically 2% from the measured one, and at worst 35% too low."}, "notes": ["The indices and the reflectance, at normal incidence, hold well below the gap and above the vibrations, and the polarisability is by Clausius and Mossotti's relation. A single permittivity is a mean over directions, and the single index and the reflectance follow from the mean electronic permittivity. The principal indices are listed lowest first, and the birefringence is their spread.", "Tensors have x along a and y in the plane of a and b, and a Born tensor is that of the atom at its site's listed position, with a row for each direction of the field.", "The structure's stability wasn't tested in HSE06.", "The remaining notes are on the crystal's structure and ground state.", "The gap in r²SCAN is typically 20 to 30% too narrow, by our tests."], "values": {"electronic_permittivity": 2.57, "refractive_index": 1.6, "principal_refractive_indices": [1.6, 1.6, 1.608], "birefringence": 0.008, "reflectance_below_the_gap": 0.054, "electronic_polarisability_Å3_per_formula_unit": 5.39, "electronic_permittivity_tensor": [[2.56, 0, 0], [0, 2.56, 0], [0, 0, 2.59]], "born_charges_e": [{"site": "Li", "mean": 1.1, "tensor": [[1.12, 0, 0], [0, 1.12, 0], [0, 0, 1.04]]}, {"site": "Si", "mean": 3.26, "tensor": [[3.26, -0.29, 0], [0.29, 3.26, 0], [0, 0, 3.25]]}, {"site": "B", "mean": 2.51, "tensor": [[2.45, 0.33, 0], [-0.33, 2.45, 0], [0, 0, 2.61]]}, {"site": "O", "mean": -1.71, "tensor": [[-1.37, -0.01, -0.11], [0.01, -2.05, 0.69], [-0.09, 0.69, -1.72]]}]}, "structure": {"cell": {"a": 4.391, "c": 6.829}, "sites": [["Li", "2a", 0, 0, 0], ["Si", "2b", 0, 0, 0.5], ["B", "2c", 0, 0.5, 0.25], ["O", "8g", 0.1552, 0.2719, 0.3719]], "relaxed_in": "r²SCAN", "starting_structure": "a calculated one from the Materials Project"}, "ground_state": {"method": "r²SCAN", "program": "dft", "energy_above_hull_meV_per_atom": 0, "magnetic_order": "none"}, "run_times": {"this_property": ["HSE06 single point (7 atoms, 4×4×4 k-mesh): 3 s on 16 vCPUs (AMD EPYC).", "HSE06 DFPT permittivity and Born charges with their ground state (7 atoms, 4×4×4 k-mesh, further k-points of its own for the field's response): 16 s on 16 vCPUs (AMD EPYC).", "Together these used 5.1 vCPU-minutes."]}}